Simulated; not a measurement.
{"material": "Hf0.5Zr0.5O2 with Ti on 3.12% of the cation sites, stress-free", "series": ["Hf0.5Zr0.5O2 with 1 X on cation sites, in a cell of 32 formula units, stress-free: the element X changes", "Fluorite oxides with 1 Ti on cation sites, in a cell of 32 formula units, stress-free: the host changes", "Hf0.5Zr0.5O2 with n Ti on cation sites, in a cell of 32 formula units, stress-free: the number n changes"], "method": "Plane-wave PAW DFT in our DFT code, with static nuclei, in a neutral periodic cell of 32 formula units, Zr16Hf15TiO64. Structures were searched with the learned potential PET-MAD, which also proposed the steps, and relaxed on r²SCAN+rVV10's forces at the k-point (¼, ¼, ¼). Values in r²SCAN, PBEsol and LDA are each relaxed again in that functional, on its own lattice, and HSE06's are single points on the r²SCAN+rVV10 structures. Energies, gaps and charges are taken on four k-points that include Γ, after a search for lower electronic states, which also tries spin in the main method, and in the others if the gap is narrow. A gap is between the last filled and the first empty level there, a defect's included. The smooth cutoff is centred at 570 eV, or 510 eV in HSE06. The cell's edges are free and its angles held. The polar phase's long axis is a, its polar and spacer layers alternate along b, and its polar axis is c. Space groups are those of the pure oxides. The starting state was tested for a plateau by relaxing its atoms further, towards 0.001 eV/Å, and then its cell if they moved, and any fall of over 0.5 meV per formula unit was kept. The reversed states and any minimum on a route weren't tested so. The cations are in one fixed quasi-random arrangement. Coordinations are Hoppe's effective ones, with their weighted bond lengths. The dopants' and vacancies' sites aren't searched again in the reversed state, so it can differ in energy. Uniform reversal is a climbing elastic band on which the rows of anions along c are held in step, as is the ions' net shift along a and b. The atoms are otherwise free. A barrier is its top over the starting state. That top wasn't tested for a second unstable direction, so a lower way may lie beside it. The polarisation is half the charge that a reversal moves along c, by Berry phases. Those phases, and the images' and the reversed state's energies, are at (¼, ¼, ¼). The steepest slope is the field along c at which the band's own path would run downhill throughout. Nothing is relaxed in a field, so it only estimates the intrinsic coercive field. Real films switch by nuclei and moving walls, at lower fields. The free path holds no atoms, and its barrier depends on the cell's size. It was searched with PET-MAD, on which its way between the saddles rests. The other methods have only the saddle that is highest in the main one.", "known_errors": ["The checks against measurements give mean differences, for r²SCAN+rVV10 unless another method is named. Our marks were set beforehand. A value's is in brackets, and changes between compositions or stresses have to be within 50% of their size, with 80% going the right way.", "The polarisation by the tetragonal route, against spontaneous ones inferred from Y-doped HfO2 films: 12% off on 3 values (mark 20%). This met our marks.", "That polarisation, against √3 times the remanent one of (111) HfO2 films with Ce, Y or Zr: 2.1 times as large on 5 values (mark 20%); the changes are 46% off; 2 of 2 go the right way. This missed our marks. A remanent value counts only the part of a film that is polar and switches.", "The steepest slope of a uniform reversal's energy against its polarisation, on the route where it's least, against the coercive fields along c of (111) HfO2 films with Ce, Y or Zr: 7.7 times as large on 5 values (mark 50%). This missed our marks. Films switch by nuclei and moving walls.", "Barriers have no measured values. Other dopants weren't checked, nor the effects of vacancies or strain.", "VASP's r²SCAN+rVV10 differs by 4% on 22 barriers (of 74 meV per formula unit on average).", "In undoped crystals, on 24 barriers (of 106 meV per formula unit on average), the differences from the RPA are 5% for r²SCAN+rVV10, 7% for r²SCAN, 5% for PBEsol, 9% for LDA and 12% for HSE06.", "The free path is searched twice, the second time harder, and the lower sound one is kept. ", "Our DFT code warns that the Berry phases' mesh is coarse, but 2×2×4 k-points changed 15 polarisations by 0.3% at most.", "Another quasi-random arrangement of the dopants changed 48 uniform barriers by 11% on average, and 37 meV per formula unit at most."], "starting_state": {"r²SCAN+rVV10": {"a_b_c_A": [5.247, 5.029, 5.057], "volume_per_cation_site_A3": 33.36, "by_element": {"Ti": {"coordination": 5.9, "bond_A": 2.019, "bader_charge_e": 2.36}, "Hf": {"coordination": 6.8, "bond_A": 2.132, "bader_charge_e": 2.73}, "Zr": {"coordination": 6.8, "bond_A": 2.144, "bader_charge_e": 2.69}, "O": {"coordination": 3.4, "bond_A": 2.132, "bader_charge_e": -1.35}}, "mean_anion_shifts_from_fluorite_A": {"tetragonal_along_a": 0.357, "polar_along_c": 0.286, "antipolar_along_c": 0.284}}, "gap_eV": {"r²SCAN+rVV10": 3.41, "HSE06": 4.69}}, "uniform_reversal": {"by the tetragonal structure": {"motion": "The threefold oxygens go back through their fluorite sites, and the same layers end polar.", "barrier_meV_per_formula_unit": {"r²SCAN+rVV10": 56.2, "r²SCAN": 54.1, "PBEsol": 54.1, "LDA": 53.7, "HSE06": 51.9}, "polarisation_uC_per_cm2": {"r²SCAN+rVV10": 53.7, "r²SCAN": 51.3, "PBEsol": 54.4, "LDA": 57.0}, "steepest_slope_as_a_field_there_and_back_MV_per_cm": {"r²SCAN+rVV10": [13.9, 13.6], "r²SCAN": [13.3, 12.7], "PBEsol": [13.4, 13.0], "LDA": [14.2, 13.9]}, "reversed_state's_energy_meV_per_formula_unit": {"r²SCAN+rVV10": -0.1, "r²SCAN": -0.1, "PBEsol": -0.2, "LDA": -0.2}, "r²SCAN+rVV10": {"tetragonal_minimum": "yes", "anions'_mean_travel_against_the_cations_A": 0.57, "effective_charge_of_an_anion_over_that_travel_e": -1.96, "images": {"charge_switched_uC_per_cm2": [0.0, 7.6, 14.7, 22.2, 31.8, 40.4, 54.0, 67.4, 75.7, 85.5, 92.9, 100.0, 107.4], "energy_meV_per_formula_unit": [0.0, 8.0, 26.6, 46.4, 56.1, 52.3, 46.2, 51.8, 55.1, 45.3, 26.1, 7.8, -0.1], "largest_force_left_eV_per_A": 0.02}}, "top": {"r²SCAN+rVV10": {"a_b_c_A": [5.22, 5.062, 5.068], "volume_per_cation_site_A3": 33.49, "by_element": {"Ti": {"coordination": 4.3, "bond_A": 1.911, "bader_charge_e": 2.34}, "Hf": {"coordination": 6.3, "bond_A": 2.122, "bader_charge_e": 2.74}, "Zr": {"coordination": 6.4, "bond_A": 2.137, "bader_charge_e": 2.7}, "O": {"bond_A": 2.121, "bader_charge_e": -1.35}}, "mean_anion_shifts_from_fluorite_A": {"tetragonal_along_a": 0.305, "polar_along_c": 0.11, "antipolar_along_c": 0.078}}, "gap_eV": {"r²SCAN+rVV10": 3.71, "HSE06": 5.0}}}, "with the layers changing roles": {"motion": "The spacer layers turn polar as the polar ones turn into spacers. Halfway is the Pbcn structure, or the tetragonal one where the antipolar shift vanishes.", "barrier_meV_per_formula_unit": {"r²SCAN+rVV10": 88.6, "r²SCAN": 60.6, "PBEsol": 88.5, "LDA": 135.7, "HSE06": 44.6}, "HSE06_along_the_band": {"about": "The r²SCAN+rVV10 top is image 4, where the start is 0. HSE06 was run on each inner image whose r²SCAN+rVV10 energy over the start is positive and exceeds 80% of HSE06's at that top, and its highest counts as its top. Its own path wasn't relaxed.", "energy_by_image_meV_per_formula_unit": {"2": 28.6, "3": 44.6, "4": 40.0, "5": 22.0, "6": 8.9, "7": 22.5, "8": 39.9, "9": 44.5, "10": 28.8}}, "another_way": "In r²SCAN+rVV10 this band keeps an antipolar shift halfway, as the Pbcn structure does. A second band to the same state, begun by the tetragonal structure, has a barrier of 58.8 meV per formula unit. So this route's other values aren't for the lowest way to that state.", "polarisation_uC_per_cm2": {"r²SCAN+rVV10": 53.8, "r²SCAN": 51.4, "PBEsol": 54.5, "LDA": 57.1}, "steepest_slope_as_a_field_there_and_back_MV_per_cm": {"r²SCAN+rVV10": [15.8, 15.6], "r²SCAN": [12.7, 12.5], "PBEsol": [15.6, 15.4], "LDA": [20.6, 20.4]}, "reversed_state's_energy_meV_per_formula_unit": {"r²SCAN+rVV10": 0.3, "r²SCAN": 0.4, "PBEsol": 0.3, "LDA": 0.3}, "antipolar_shift_near_halfway_A": {"r²SCAN+rVV10": 0.39, "r²SCAN": 0.39, "PBEsol": 0.39, "LDA": 0.37}, "r²SCAN+rVV10": {"anions'_mean_travel_against_the_cations_A": 0.571, "effective_charge_of_an_anion_over_that_travel_e": -1.96, "images": {"charge_switched_uC_per_cm2": [0.0, 10.7, 22.3, 33.0, 42.4, 49.1, 53.8, 58.3, 65.4, 74.6, 85.2, 96.9, 107.5], "energy_meV_per_formula_unit": [0.0, 13.8, 49.3, 79.1, 88.8, 83.5, 79.3, 83.6, 88.7, 79.2, 49.6, 14.4, 0.3], "largest_force_left_eV_per_A": 0.04}}, "top": {"r²SCAN+rVV10": {"a_b_c_A": [5.539, 5.006, 5.135], "volume_per_cation_site_A3": 35.6, "by_element": {"Ti": {"coordination": 5.6, "bond_A": 1.971, "bader_charge_e": 2.38}, "Hf": {"coordination": 5.8, "bond_A": 2.082, "bader_charge_e": 2.74}, "Zr": {"coordination": 5.7, "bond_A": 2.097, "bader_charge_e": 2.7}, "O": {"coordination": 2.9, "bond_A": 2.085, "bader_charge_e": -1.35}}, "mean_anion_shifts_from_fluorite_A": {"tetragonal_along_a": 0.495, "polar_along_c": 0.068, "antipolar_along_c": 0.315}}, "gap_eV": {"r²SCAN+rVV10": 3.88, "HSE06": 5.17}}}, "across the cation planes": {"motion": "The threefold oxygens go on through a plane of cations, by the Pbcm structure. That moves charge the opposite way to the other two routes.", "barrier_meV_per_formula_unit": {"r²SCAN+rVV10": 140.4, "r²SCAN": 153.8, "PBEsol": 144.1, "LDA": 140.2, "HSE06": 172.6}, "polarisation_uC_per_cm2": {"r²SCAN+rVV10": 67.7, "r²SCAN": 69.4, "PBEsol": 67.3, "LDA": 66.8}, "steepest_slope_as_a_field_there_and_back_MV_per_cm": {"r²SCAN+rVV10": [14.8, 14.8], "r²SCAN": [15.7, 15.7], "PBEsol": [15.3, 15.3], "LDA": [15.7, 15.7]}, "reversed_state's_energy_meV_per_formula_unit": {"r²SCAN+rVV10": 0.1, "r²SCAN": 0.2, "PBEsol": 0.0, "LDA": 0.0}, "r²SCAN+rVV10": {"anions'_mean_travel_against_the_cations_A": 0.694, "effective_charge_of_an_anion_over_that_travel_e": -2.03, "images": {"charge_switched_uC_per_cm2": [0.0, 8.5, 19.5, 33.7, 50.2, 67.6, 85.3, 101.9, 116.1, 126.9, 135.4], "energy_meV_per_formula_unit": [0.0, 9.0, 37.5, 81.2, 123.1, 140.4, 122.5, 80.2, 36.6, 8.7, 0.1], "largest_force_left_eV_per_A": 0.03}}, "top": {"r²SCAN+rVV10": {"a_b_c_A": [5.271, 4.98, 4.958], "volume_per_cation_site_A3": 32.54, "by_element": {"Ti": {"coordination": 5.6, "bond_A": 1.981, "bader_charge_e": 2.34}, "Hf": {"coordination": 6.2, "bond_A": 2.113, "bader_charge_e": 2.72}, "Zr": {"coordination": 6.1, "bond_A": 2.126, "bader_charge_e": 2.68}, "O": {"coordination": 3.0, "bond_A": 2.1, "bader_charge_e": -1.34}}, "mean_anion_shifts_from_fluorite_A": {"tetragonal_along_a": 0.368, "polar_along_c": 0.62, "antipolar_along_c": 0.62}}, "gap_eV": {"r²SCAN+rVV10": 3.61, "HSE06": 4.79}}}}, "easiest_uniform_route": {"r²SCAN+rVV10": "by the tetragonal structure", "LDA": "by the tetragonal structure", "HSE06": "with the layers changing roles", "note": "r²SCAN+rVV10 counts the second band with the layers changing roles. The other methods have only the first bands."}, "lowest_free_path_found": {"search": "PET-MAD relaxed 14 paths, towards 3 reversed states. The one that was kept, by its r²SCAN+rVV10 top, began as the route by the tetragonal structure, taken as a moving front. It has 2 high summits in PET-MAD, of which r²SCAN+rVV10 refined 1. No path began from the second, lower band with the layers changing roles, which might have led to a lower one.", "barrier_meV_per_formula_unit": {"r²SCAN+rVV10": 53.7, "r²SCAN": 51.9, "PBEsol": 51.9, "LDA": 50.6}, "note": "Its rows of oxygen are in step at its top, as at a saddle of uniform reversal, though a single atom can lead the motion there. That top is lower than the bands above found.", "r²SCAN+rVV10": {"barrier_eV_per_cell": 1.72, "rows_of_oxygen_at_the_top": {"under a fifth of the way": 0, "on their way": 8, "over four fifths of the way": 0}}, "top": {"r²SCAN+rVV10": {"a_b_c_A": [5.221, 5.061, 5.071], "volume_per_cation_site_A3": 33.49, "by_element": {"Ti": {"coordination": 4.5, "bond_A": 1.915, "bader_charge_e": 2.34}, "Hf": {"coordination": 6.3, "bond_A": 2.119, "bader_charge_e": 2.73}, "Zr": {"coordination": 6.4, "bond_A": 2.142, "bader_charge_e": 2.7}, "O": {"bond_A": 2.122, "bader_charge_e": -1.35}}, "mean_anion_shifts_from_fluorite_A": {"tetragonal_along_a": 0.305, "polar_along_c": 0.104, "antipolar_along_c": 0.08}}, "gap_eV": {"r²SCAN+rVV10": 3.74, "HSE06": 5.04}}}, "changes": {"from": "Hf0.5Zr0.5O2, stress-free", "the barrier to uniform reversal by the tetragonal structure, in meV per formula unit": {"r²SCAN+rVV10": -6.0, "r²SCAN": -7.0, "PBEsol": -5.1, "LDA": -3.2, "HSE06": -7.5, "methods_agree_on_the_sign": "yes"}, "the barrier to uniform reversal with the layers changing roles, in meV per formula unit": {"r²SCAN+rVV10": -9.7, "PBEsol": -8.8, "LDA": -9.0, "HSE06": -9.7, "methods_agree_on_the_sign": "yes"}, "the barrier to uniform reversal across the cation planes, in meV per formula unit": {"r²SCAN+rVV10": -7.8, "r²SCAN": -8.0, "PBEsol": -8.3, "LDA": -8.1, "HSE06": -8.9, "methods_agree_on_the_sign": "yes"}, "the barrier on the lowest free path found, in meV per formula unit": {"methods_agree_on_the_sign": "yes", "note": "The two paths lead to different reversed states, by different routes, which the methods can rank differently. The two paths differ in kind, as only one has its rows in step at its top."}, "the polarisation that reverses by the tetragonal structure, in μC/cm²": {"r²SCAN+rVV10": -0.1, "r²SCAN": -0.7, "PBEsol": -0.1, "LDA": 0.3, "methods_agree_on_the_sign": "too close to tell"}, "the polarisation that reverses across the cation planes, in μC/cm²": {"r²SCAN+rVV10": 0.4, "r²SCAN": 0.9, "PBEsol": 0.3, "LDA": 0.1, "methods_agree_on_the_sign": "too close to tell"}}, "r²SCAN+rVV10_structure_at_the_top_by_the_tetragonal_structure": {"cell_A": [[10.441, 0.0, 0.0], [0.0, 10.125, 0.0], [0.0, 0.0, 10.137]], "fractional_positions": {"Ti": "0.0082 0.9992 0.0122", "Hf": "0.0059 0.0034 0.5110; 0.9923 0.2461 0.7647; 0.0060 0.5034 0.5114; 0.9935 0.7488 0.2606; 0.2541 0.2476 0.5131; 0.2539 0.7484 0.5110; 0.4948 0.2499 0.2626; 0.4917 0.2513 0.7597; 0.5058 0.5033 0.0109; 0.5068 0.5042 0.5108; 0.4927 0.7462 0.2618; 0.7414 0.0080 0.7596; 0.7528 0.2481 0.0077; 0.7586 0.2474 0.5084; 0.7522 0.7498 0.0134", "Zr": "0.9944 0.2425 0.2577; 0.0041 0.5015 0.0124; 0.9970 0.7526 0.7664; 0.2465 0.0034 0.2631; 0.2439 0.0009 0.7631; 0.2543 0.2482 0.0151; 0.2441 0.5037 0.2635; 0.2420 0.5004 0.7620; 0.2550 0.7468 0.0107; 0.5054 0.0039 0.0111; 0.5050 0.0043 0.5112; 0.4938 0.7474 0.7600; 0.7438 0.9995 0.2606; 0.7459 0.5013 0.2610; 0.7468 0.5036 0.7623; 0.7581 0.7489 0.5136", "O": "0.1504 0.1376 0.1485; 0.1040 0.1340 0.3959; 0.1466 0.1372 0.6478; 0.0934 0.1204 0.8985; 0.0919 0.3877 0.1542; 0.1611 0.3889 0.4079; 0.0864 0.3885 0.6554; 0.1541 0.3753 0.8992; 0.1461 0.6375 0.1435; 0.1023 0.6335 0.3912; 0.1486 0.6348 0.6412; 0.1031 0.6255 0.8903; 0.0842 0.8928 0.1457; 0.1574 0.8842 0.3990; 0.0914 0.8876 0.6493; 0.1565 0.8758 0.8956; 0.4003 0.1186 0.1422; 0.3530 0.1204 0.3912; 0.3966 0.1194 0.6406; 0.3488 0.1187 0.8917; 0.3418 0.3643 0.1560; 0.4101 0.3649 0.4057; 0.3388 0.3625 0.6551; 0.4078 0.3653 0.9044; 0.3977 0.6173 0.1401; 0.3534 0.6206 0.3900; 0.3973 0.6178 0.6381; 0.3530 0.6170 0.8901; 0.3386 0.8627 0.1551; 0.4086 0.8649 0.4034; 0.3404 0.8642 0.6527; 0.4088 0.8649 0.9039; 0.6505 0.1309 0.1369; 0.6038 0.1338 0.3878; 0.6466 0.1367 0.6373; 0.5990 0.1353 0.8875; 0.5909 0.3855 0.1532; 0.6599 0.3873 0.4057; 0.5878 0.3910 0.6563; 0.6576 0.3898 0.9057; 0.6468 0.6306 0.1389; 0.6031 0.6331 0.3889; 0.6480 0.6338 0.6400; 0.6021 0.6355 0.8919; 0.5885 0.8845 0.1545; 0.6599 0.8886 0.4079; 0.5903 0.8904 0.6572; 0.6634 0.8919 0.9069; 0.9042 0.1053 0.1280; 0.8546 0.1198 0.3828; 0.8972 0.1181 0.6346; 0.8465 0.1303 0.8784; 0.8406 0.3544 0.1567; 0.9110 0.3633 0.4055; 0.8383 0.3605 0.6564; 0.9046 0.3705 0.9029; 0.8975 0.6130 0.1406; 0.8541 0.6196 0.3888; 0.9001 0.6189 0.6399; 0.8524 0.6297 0.8878; 0.8342 0.8498 0.1666; 0.9107 0.8648 0.4074; 0.8408 0.8636 0.6629; 0.9146 0.8757 0.9177"}}, "run_times": ["tighter r²SCAN+rVV10 relaxations of the phases in our DFT code, 5 runs (96 atoms): 66 to 75 s each on 8 vCPUs (AMD EPYC, Intel Xeon).", "one route's r²SCAN+rVV10 relaxations and elastic bands in our DFT code, with starts and steps from PET-MAD, 3 runs (96 atoms): 719 to 1,040 s each on 4 vCPUs (AMD EPYC).", "a search for paths with PET-MAD, and its r²SCAN+rVV10 saddles in our DFT code (96 atoms): 934 s on 8 vCPUs (AMD EPYC).", "a search for paths with PET-MAD, and its r²SCAN+rVV10 saddles in our DFT code (96 atoms): 1,341 s on 16 vCPUs (AMD EPYC).", "r²SCAN+rVV10 single points in our DFT code, with a search for lower electronic states and Bader charges (96 atoms): 1,143 s on 8 vCPUs (AMD EPYC).", "the phases, bands and saddle relaxed again in r²SCAN, in our DFT code, with steps from PET-MAD (96 atoms): 1,955 s on 4 vCPUs (AMD EPYC).", "tighter r²SCAN relaxations of the phases in our DFT code (96 atoms): 365 s on 8 vCPUs (Intel Xeon).", "r²SCAN single points in our DFT code, with a search for lower electronic states (96 atoms): 671 s on 8 vCPUs (AMD EPYC).", "the phases, bands and saddle relaxed again in PBEsol, in our DFT code, with steps from PET-MAD (96 atoms): 1,200 s on 4 vCPUs (AMD EPYC).", "tighter PBEsol relaxations of the phases in our DFT code (96 atoms): 243 s on 8 vCPUs (Intel Xeon).", "PBEsol single points in our DFT code, with a search for lower electronic states (96 atoms): 124 s on 8 vCPUs (AMD EPYC).", "the phases, bands and saddle relaxed again in LDA, in our DFT code, with steps from PET-MAD (96 atoms): 1,794 s on 4 vCPUs (AMD EPYC).", "tighter LDA relaxations of the phases in our DFT code (96 atoms): 182 s on 8 vCPUs (AMD EPYC).", "LDA single points in our DFT code, with a search for lower electronic states (96 atoms): 126 s on 8 vCPUs (AMD EPYC).", "HSE06 single points in our DFT code, with a search for lower electronic states (96 atoms): 78 s on one H200.", "r²SCAN+rVV10 single points in our DFT code, with a search for lower electronic states and Berry phases (96 atoms): 1,490 s on 8 vCPUs (AMD EPYC).", "r²SCAN single points in our DFT code, with a search for lower electronic states and Berry phases (96 atoms): 1,341 s on 8 vCPUs (AMD EPYC).", "PBEsol single points in our DFT code, with a search for lower electronic states and Berry phases (96 atoms): 350 s on 8 vCPUs (AMD EPYC).", "LDA single points in our DFT code, with a search for lower electronic states and Berry phases (96 atoms): 361 s on 8 vCPUs (AMD EPYC).", "one route's r²SCAN+rVV10 relaxations and elastic bands in our DFT code, with starts and steps from PET-MAD (96 atoms): 536 s on 8 vCPUs (AMD EPYC).", "r²SCAN+rVV10 single points in our DFT code, with a search for lower electronic states (96 atoms): 142 s on 16 vCPUs (Intel Xeon).", "HSE06 single points in our DFT code, with a search for lower electronic states (96 atoms): 78 s on one H100."]}